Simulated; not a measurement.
{"series": "Knocking atoms off bare amorphous HfO₂, then modified (O replaced by 2 F: 6 in the cell, or 5.0 per nm²), along the normal", "what_changes": "the kicked atoms", "about": "These values are gathered from the members' own records, and the series may have further members that aren't given here. A pair of members is compared in the methods that have both. The methods disagree on it if two put it in opposite orders, each by more than any stated margin, and it's otherwise too close to tell if one is within that margin. Signs are counted likewise. A percentage is null where the mean size is within the margin. Agreement between methods doesn't show that they're right.", "quantities": [{"quantity": "the least kick that takes it off, in eV", "methods_and_checks": ["Molecular dynamics in r²SCAN in VASP, on few k-points, with each threshold found to within 3%. Where surfaces are compared, each has one site, chosen for its few bonds to the host, and beside a foreign atom if any is. It needn't be the easiest site. A group's atoms all get the same velocity, and the threshold for a recoil of just one of them could be quite different. A sample was searched again in other functionals. Three thresholds in r²SCAN were checked against electron-beam damage. A threshold's largest part is the energy to free an atom, which was checked by 24 elements' cohesive energies, without zero-point or spin–orbit terms. In r²SCAN those are a mean of 0.36 eV (6%) off, and the differences between elements 0.51 eV (25%), of which 94% have the right sign. The three thresholds meet the marks that were set beforehand, and those differences miss theirs, of 20%. Neither check has a surface of this sort, so it's unchecked."], "members": [{"member": "HfF from atom 63, with 6 bonds to F and O", "note": "HfF₃O leaves. Its own record lists doubts.", "r²SCAN": 14.8}, {"member": "HfF from atom 76, with 7 bonds to F, Hf and O", "note": "HfF₂O leaves. It probably has to squeeze past another atom. Its own record lists doubts.", "r²SCAN": 20.0}, {"member": "HfF from atom 78, with 5 bonds to F", "note": "HfF₅ leaves. Its own record lists doubts.", "r²SCAN": 14.4}, {"member": "HfF from atom 83, with 6 bonds to F, Hf and O", "note": "The search was stopped unfinished, for want of computing time. A kick of 20.6 eV took the Hf off, as HfF₂O. One of 16.63 eV didn't. Its own record lists doubts."}, {"member": "HfF₅ from atom 78, with 5 bonds to F and Hf", "note": "The search was stopped unfinished, for want of computing time. A kick of 7.104 eV took the Hf off, as HfF₄. The threshold may be lower. Its own record lists doubts."}]}, {"quantity": "the frozen removal energy, in eV", "methods_and_checks": ["In VASP, on few k-points. The energy to take the kicked atoms far away with every atom frozen, theirs and the slab's, as single points on the r²SCAN structure. The slab and the free atoms are each neutral, and each the lowest that a few starting spins led to. The other methods start from r²SCAN's electronic states, and only rVV10 has long-range dispersion. Nothing relaxes, so it's more than a desorption energy. It can't be measured."], "members": [{"member": "HfF from atom 63, with 6 bonds to F and O", "note": "Its own record lists doubts.", "r²SCAN": 19.35, "r²SCAN+rVV10": 19.69, "PBEsol": 19.15, "RPBE": 17.11, "HSE06": 19.43}, {"member": "HfF from atom 76, with 7 bonds to F, Hf and O", "note": "Its own record lists doubts.", "r²SCAN": 22.3, "r²SCAN+rVV10": 22.69, "PBEsol": 22.03, "RPBE": 19.4, "HSE06": 22.18}, {"member": "HfF from atom 78, with 5 bonds to F", "note": "Its own record lists doubts.", "r²SCAN": 22.02, "r²SCAN+rVV10": 22.29, "PBEsol": 21.15, "RPBE": 19.26, "HSE06": 22.74}, {"member": "HfF from atom 83, with 6 bonds to F, Hf and O", "note": "Its own record lists doubts.", "r²SCAN": 21.85, "r²SCAN+rVV10": 22.24, "PBEsol": 21.63, "RPBE": 19.13, "HSE06": 21.7}, {"member": "HfF₅ from atom 78, with 5 bonds to F and Hf", "note": "Its own record lists doubts.", "r²SCAN": 13.01, "r²SCAN+rVV10": 13.48, "PBEsol": 12.07, "RPBE": 10.28, "HSE06": 13.06}], "agreement": {"margin": 0.1, "all methods": {"on_each_member's_sign": {"agree": 5, "disagree": 0}, "on_each_pair's_order": {"agree": 8, "disagree": 2}}, "r²SCAN+rVV10 against r²SCAN": {"on_each_member's_sign": {"agree": 5, "disagree": 0}, "on_each_pair's_order": {"agree": 9, "disagree": 0, "too_close_to_tell": 1}, "mean_difference": 0.372, "mean_absolute_difference_as_percent_of_the_mean_size": 1.9, "mean_absolute_difference_in_changes_between_members_as_percent_of_their_mean_size": 2.1}, "PBEsol against r²SCAN": {"on_each_member's_sign": {"agree": 5, "disagree": 0}, "on_each_pair's_order": {"agree": 9, "disagree": 1}, "mean_difference": -0.5, "mean_absolute_difference_as_percent_of_the_mean_size": 2.5, "mean_absolute_difference_in_changes_between_members_as_percent_of_their_mean_size": 10.0}, "RPBE against r²SCAN": {"on_each_member's_sign": {"agree": 5, "disagree": 0}, "on_each_pair's_order": {"agree": 10, "disagree": 0}, "mean_difference": -2.67, "mean_absolute_difference_as_percent_of_the_mean_size": 13.5, "mean_absolute_difference_in_changes_between_members_as_percent_of_their_mean_size": 6.4}, "HSE06 against r²SCAN": {"on_each_member's_sign": {"agree": 5, "disagree": 0}, "on_each_pair's_order": {"agree": 9, "disagree": 1}, "mean_difference": 0.116, "mean_absolute_difference_as_percent_of_the_mean_size": 1.1, "mean_absolute_difference_in_changes_between_members_as_percent_of_their_mean_size": 9.1}}}]}